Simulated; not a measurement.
{"formula": "NbNiRhZn", "space_group": "I-4m2", "property": "plasma frequency and Fermi velocity", "method": {"name": "r²SCAN", "program": "The DFT code and BoltzTraP2 26.3.1", "known_error": "In our tests on 28 metals, its plasma frequencies missed the measured ones by 13% in the median and were mostly too high, most of all in the magnets Fe and FeSn, at 1.7 and 2.6 times the measured."}, "notes": ["BoltzTraP2 interpolated the bands from 330 irreducible k-points. The sums over the Fermi surface are at 300 K, without spin–orbit coupling. The plasma frequency is Drude's, unscreened. All electrons are taken to have one mean free path λ, which isn't calculated. Correlations that make electrons heavier are left out."], "values": {"plasma_frequency_eV": 1.83, "rms_fermi_velocity_1e5_m_per_s": 2.41, "resistivity_times_mean_free_path_1e-16_ohm_m2": 52.3, "lowest_plasma_frequency_eV": 1.39, "highest_plasma_frequency_eV": 2.01, "resistivity_times_mean_free_path_along_best_axis_1e-16_ohm_m2": 47.3, "resistivity_times_mean_free_path_along_worst_axis_1e-16_ohm_m2": 66.3}, "structure": {"cell": {"a": 3.884, "c": 7.281}, "sites": [["Nb", "2a", 0, 0, 0], ["Ni", "2c", 0, 0.5, 0.25], ["Rh", "2d", 0, 0.5, 0.75], ["Zn", "2b", 0, 0, 0.5]], "relaxed_in": "r²SCAN", "starting_structure": "a calculated one from the Alexandria database"}, "ground_state": {"method": "r²SCAN", "program": "dft", "energy_above_hull_meV_per_atom": 30, "magnetic_order": "none"}, "notes_on_the_results": {"notes": ["The plasma frequency is 2.01 eV in the ab plane and 1.39 along c, with a root mean square of 1.83. On their own k-mesh, these sums have 0.30 states per eV and atom at the Fermi level.", "The resistivity times λ is 47.3 × 10⁻¹⁶ Ω m² in the ab plane and 66.3 along c, with a harmonic mean of 52.3."]}, "run_times": {"this_property": ["r²SCAN single point with band energies, 3 runs (4 atoms, 800 k-points): from 13 s (bands at 163 k-points) to 20 s (bands at 320 k-points) on 4 vCPUs (AMD EPYC), summing to 48 s.", "BoltzTraP2, band interpolation and Boltzmann transport, 2 runs (4 atoms, 5 bands): 7 s (163 irreducible k-points) and 7 s (330 irreducible k-points) on 4 vCPUs (AMD EPYC).", "Together these used 4.1 vCPU-minutes."]}}